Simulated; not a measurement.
{"formula": "CaY2HfAs4", "space_group": "P2/m", "property": "orbital make-up of the electronic states", "method": {"name": "r²SCAN, with Löwdin's projections of the states", "program": "our DFT code", "known_error": "In our tests on 61 crystals, our DFT code and VASP agreed within 0.05 eV on a centre and 1 point on a share nine times in ten, but another choice of orbitals often changes a share by 10 to 60% of itself, and typically moves a centre by 0.1 eV, or by 0.3 for an early metal's d and 0.7 for a metal's p."}, "notes": ["Our DFT code projects the states on free atoms' orbitals, made orthogonal by Löwdin's method, and our own script averages over energy, so counts and shares are approximate.", "A shell's centre is the mean energy of the middle 80% of its filled states, over all its element's atoms, and its marks are the means around their 10% and 90% points. Its count includes its share of the bonds, so a formally empty shell has one too.", "Energies are from the Fermi level, and states are counted down to −17 eV. A shell may have gaps between its marks, so its centre is a mean and needn't be a level. Weight in a distant band can pull a mark far out, and the centre too.", "Densities of states are of both spins, and are converged to about 5%, except beside narrow peaks and in dips. Those at the Fermi level are averaged over about 0.1 eV, so beside a steep edge they take in its tail.", "The rest of the states lies in shells that aren't named, such as most elements' outer s, or in no orbital, as between the atoms. Most metals' empty p shells aren't projected on, so their neighbours' counts and shares take in part of that weight.", "The empty d shell of Ca is projected on for the shares, and not for the counts.", "The d shells of Ca and Y are wide enough to take in part of the neighbours' states, so their weight in the filled states and at the Fermi level can be too high.", "These states are calculated without spin–orbit coupling, which would split Hf 5d."], "values": {"filled_shells": {"Y 4d": {"electrons_per_atom": 2.0, "centre_eV": null, "lower_mark_eV": null, "upper_mark_eV": -1.1}, "Hf 5d": {"electrons_per_atom": 2.7, "centre_eV": null, "lower_mark_eV": null, "upper_mark_eV": -1.4}, "As 4s": {"electrons_per_atom": 1.6, "centre_eV": -10.44, "lower_mark_eV": -11.1, "upper_mark_eV": -9.3}, "As 4p": {"electrons_per_atom": 4.1, "centre_eV": -2.34, "lower_mark_eV": -3.9, "upper_mark_eV": -1.0}}, "states_at_the_fermi_level_per_eV_per_atom": 0.12, "mean_states_per_eV_per_atom_in_ranges_from_the_fermi_level": {"−1.5 to 0 eV": 0.43, "−0.3 to 0 eV": 0.11, "0 to 0.3 eV": 0.11, "0 to 1.5 eV": 0.21}, "shares_at_the_fermi_level_percent": {"As 4p": 44, "Y 4d": 26, "Hf 5d": 22, "Ca 3d": 5, "the rest": 3}, "states_at_the_fermi_level_per_eV_per_atom_of_its_element": {"Ca 3d": 0.047, "Y 4d": 0.12, "Hf 5d": 0.2, "As 4s": 0.001, "As 4p": 0.1}}, "structure": {"cell": {"a": 6.976, "b": 4.045, "c": 7.057, "beta": 109.02}, "sites": [["Ca", "1a", 0, 0, 0], ["Y", "1e", 0.5, 0.5, 0], ["Y", "1g", 0.5, 0, 0.5], ["Hf", "1f", 0, 0.5, 0.5], ["As", "2m", 0.237, 0, 0.7352], ["As", "2n", 0.245, 0.5, 0.2622]], "relaxed_in": "r²SCAN", "starting_structure": "a calculated one from the Alexandria database"}, "ground_state": {"method": "r²SCAN", "program": "our DFT code", "energy_above_hull_meV_per_atom": 57, "magnetic_order": "none"}, "notes_on_the_results": {"notes": ["Part of Y 4d lies far down, among the s bands, which pull its lower mark down to −9.3 eV, and can pull its centre too, which comes out at −2.89 eV, so neither is given as a value.", "Part of Hf 5d lies far down, among the s bands, which pull its lower mark down to −8.3 eV, and can pull its centre too, which comes out at −2.95 eV, so neither is given as a value.", "Within 1.5 eV of the Fermi level the density of states, per eV and atom and averaged over about 0.1 eV, is highest (1.04) at the lower end of that range. Within 1.5 eV of the Fermi level it is lowest (0.10) at +0.05 eV."]}, "run_times": {"this_property": ["Our DFT code, r²SCAN single point with density of states, 2 runs (8 atoms, 324 k-points, 1,600-point k-mesh for the density of states): 43 to 45 s each on 16 vCPUs (AMD EPYC).", "Of these, the runs added for the analysis of the shells (methods run: r²SCAN) used 12 vCPU-minutes.", "Of these, the runs added for the analysis of the Fermi level (methods run: r²SCAN) used 11 vCPU-minutes.", "A calculation may also rest on runs that weren't added for it."]}}